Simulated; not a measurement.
{"formula": "RbAmI6", "space_group": "P-1", "property": "magnetic ground state among collinear orders", "method": {"name": "r²SCAN+rVV10", "program": "dft", "known_error": "On compounds of Ce, Yb and the actinides in our tests, it told rightly whether a magnet has a net moment or is an antiferromagnet in 29 of 41, and gave moments to 30 of 43 that have no magnetic order. Its competing phases and elements may have used any of our builds. Put on one zero, their energies agreed within 0.13 meV per atom in nine of ten, but about one magnetic run in fifty ended in another state."}, "notes": ["The moments are spins alone, and a site's is that within a sphere whose radius is about 0.4 of its atom's shortest bond.", "A label such as I1 counts that element's sites, in the structure's order.", "The values with spin–orbit coupling rest on a further run, with no atom moved and the spins started along c. All the others leave it out.", "Nearly all the compounds of Am from which the hull is built are copies of like elements' compounds, so a missing competing phase is likelier than usual.", "A partly filled 5f shell has several states in r²SCAN, and a calculation can end in one that is up to 0.1 eV per atom above the lowest, with another gap and another ranking of the magnetic orders. An order of the 5f electrons can distort a crystal far more here than it really does: in our tests it strained a cubic one by 3.5%. In our tests against measurement, r²SCAN bound trivalent americium too weakly, by about 0.8 eV for each Am atom, and tetravalent by 0.4. So it can make americium divalent where it really isn't.", "The moments on americium are the spins alone, without the orbital moment, which opposes the spin and is usually as large or larger. The real moments on americium, and their order, may be quite different, or they may vanish.", "r²SCAN puts the filled 5f levels of americium too high and the empty ones too low, so the real gap may be much wider than r²SCAN's, as it was by 1.5 to 2 eV in our tests of three dioxides.", "The ground state's two gaps alone don't show whether spin–orbit coupling has inverted the bands."], "caution": "Some of these results are doubtful; see the notes after them.", "structure": {"cell": {"a": 6.15, "b": 7.522, "c": 7.675, "alpha": 78, "beta": 77.28, "gamma": 85.66}, "sites": [["Rb", "1a", 0, 0, 0], ["Am", "1h", 0.5, 0.5, 0.5], ["I", "2i", 0.047, 0.6138, 0.7258], ["I", "2i", 0.3198, 0.1206, 0.4445], ["I", "2i", 0.484, 0.7268, 0.1275]], "relaxed_in": "r²SCAN+rVV10", "starting_structure": "a guess, made by putting other elements into a known structure and scaling its cell"}, "values": {"magnetic_order": "ferromagnetic", "kind_of_order_is_decided_in_this_method": false, "net_moment_μB_per_formula_unit": 6.0, "magnetisation_T": 0.21, "site_moments_μB": {"Am": 6.09, "I1": -0.05, "I3": -0.08}, "with_spin_orbit": {"sizes_of_spin_moments_μB": {"Am": 5.89}, "net_spin_moment_μB_per_formula_unit": 5.9}, "without_it_on_the_same_k_points": {"sizes_of_spin_moments_μB": {"Am": 6.09}, "net_spin_moment_μB_per_formula_unit": 6.0}, "list_of_orders": [{"order": "parallel spins", "energy_meV_per_magnetic_atom": 0}, {"order": "spins opposed in none of the Am–Am pairs at 6.15 Å, none at 7.52 Å and all at 7.67 Å", "energy_meV_per_magnetic_atom": 0.5}, {"order": "spins opposed in all of the Am–Am pairs at 6.15 Å, all at 7.52 Å and all at 7.67 Å", "energy_meV_per_magnetic_atom": 1.0}, {"order": "spins opposed in none of the Am–Am pairs at 6.15 Å, all at 7.52 Å and none at 7.67 Å", "energy_meV_per_magnetic_atom": 1.1}]}, "ground_state": {"method": "r²SCAN+rVV10", "program": "dft", "energy_above_hull_meV_per_atom": 71}, "notes_on_the_results": {"notes": ["By their coarse meshes of k-points, the list's energies can be several meV off.", "The crystal's relaxation began in space group C2/m with 8 atoms in the primitive cell, and didn't keep that symmetry.", "The magnetic order is undecided, since the lowest states are too close to rank with confidence. One of them has opposed spins and no net moment, and the values are for another.", "This is the lowest state found from 22 collinear starts. The list's distances and energies, per Am, are from rougher runs with fewer k-points, on one structure close to the final one. With the two compared states relaxed and with the full k-points, the best other state lies 0.6 meV per Am higher. The gap depends on the order: in r²SCAN+rVV10 and on the same k-points, another state, with opposed spins and no net moment, has a gap that is 0.10 eV wider. The list leaves out further states, from +2.1 up.", "The states in the list of orders may have different fillings of the f orbitals, and much of their differences in energy may not be a coupling of the spins.", "Parallel spins gain 809 meV per Am by a distortion that changes the crystal's symmetry, to which an opposed order led, and the comparison allows for that. Much of that gain may come from another filling of the f orbitals, and not from the atoms' moves."]}}